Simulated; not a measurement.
{"formula": "Nb4MoSe10", "space_group": "R3m", "property": "a calculation that gave no result", "of": {"calculation": "magnetocrystalline anisotropy", "settings": {"functional": "r2SCAN", "self-consistent": false}}, "method": {"name": "magnetocrystalline anisotropy, for the crystal as relaxed in r²SCAN+rVV10", "program": "dft"}, "notes": ["The remaining notes are on the crystal's structure and ground state.", "r²SCAN+rVV10 can give a metal moments that are too large, or that the real one lacks, and can choose the wrong order."], "caution": "The crystal's structure or ground state is in some doubt; see the notes after the results.", "structure": {"cell": {"a": 3.44, "c": 96.853}, "sites": [["Nb", "3a", 0, 0, 0], ["Nb", "3a", 0, 0, 0.201], ["Nb", "3a", 0, 0, 0.4003], ["Nb", "3a", 0, 0, 0.8006], ["Mo", "3a", 0, 0, 0.6006], ["Se", "3a", 0, 0, 0.0497], ["Se", "3a", 0, 0, 0.0844], ["Se", "3a", 0, 0, 0.2506], ["Se", "3a", 0, 0, 0.2839], ["Se", "3a", 0, 0, 0.45], ["Se", "3a", 0, 0, 0.4847], ["Se", "3a", 0, 0, 0.6494], ["Se", "3a", 0, 0, 0.684], ["Se", "3a", 0, 0, 0.8503], ["Se", "3a", 0, 0, 0.885]], "relaxed_in": "r²SCAN+rVV10", "starting_structure": "a calculated one, made by putting other elements into a structure from the Materials Project or the Crystallography Open Database and relaxing it with the learned potential PET-OMat"}, "ground_state": {"method": "r²SCAN+rVV10", "program": "dft", "energy_above_hull_meV_per_atom": 11, "magnetic_order": "ferromagnetic", "kind_of_order_is_decided_in_this_method": false}, "notes_on_the_results": {"notes": ["The anisotropy is not settled, since the spins' response to spin–orbit coupling could not be solved.", "The remaining notes are on the crystal's structure and ground state.", "The crystal's relaxation moved far from the starting structure.", "The magnetic order is undecided, since the lowest states are too close to rank with confidence."]}, "run_times": {"this_calculation": ["r²SCAN single point with force-theorem magnetic anisotropy, stopped by an error (15 atoms, 121 k-points, spin-polarised): 1.9 min on 16 vCPUs (AMD EPYC)."]}}